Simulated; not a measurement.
{"formula": "CaTeO4", "space_group": "Pbcn", "property": "Seebeck coefficient against doping and temperature", "of": {"carriers": "holes"}, "method": {"name": "Boltzmann equation at a constant relaxation time, on r²SCAN's bands with spin–orbit coupling", "program": "The DFT code and BoltzTraP2 26.3.1", "known_error": "In our only tests with gaps over 1 eV in r²SCAN, on three oxides and TiCoSb, whose gaps reach 2.2 eV, it fell short of all 14 measured coefficients, typically by a third. Our checks add no k-points between the lines that a note describes, so a value can occasionally be off by several times what they show, above all where many bands cross near an edge, as in a supercell."}, "notes": ["Each mass is that of one parabolic band with as many holes and the same conductivity or Seebeck coefficient.", "While one sign of carrier conducts, the coefficient depends on how the relaxation time changes with energy, and not on its length. The second set of values has scattering in proportion to the density of states, which in doped crystals missed measurements by more, nearly always falling short, and sometimes had the wrong sign.", "Doping only moves the Fermi level in the static crystal's bands, which is crude at 10²¹ per cm³. Phonon drag and polarons are left out, and whether the crystal can be so doped or so heated isn't calculated.", "The remaining notes are on the crystal's structure and ground state.", "The gap in r²SCAN is typically 20 to 30% too narrow, by our tests."], "caution": "Some of these results are doubtful; see the notes after them.", "structure": {"cell": {"a": 5.233, "b": 12.689, "c": 5.005}, "sites": [["Ca", "4c", 0, 0.1697, 0.25], ["Te", "4c", 0, 0.4278, 0.25], ["O", "8d", 0.2021, 0.4559, 0.572], ["O", "8d", 0.2198, 0.327, 0.1159]], "relaxed_in": "r²SCAN", "starting_structure": "a calculated one from the Materials Project"}, "values": {"net_doping_per_cm3": [1e+18, 1e+19, 1e+20, 1e+21], "seebeck_coefficient_microvolt_per_K": {"300 K": [717, 519, 323, 144], "600 K": [810, 611, 414, 221], "900 K": [857, 658, 460, 264]}, "seebeck_coefficient_with_scattering_by_density_of_states_microvolt_per_K": {"300 K": [651, 453, 258, 82], "600 K": [749, 550, 353, 161], "900 K": [808, 610, 412, 218]}, "seebeck_coefficient_by_axis_microvolt_per_K": {"a": {"300 K": [714, 516, 320, 138], "600 K": [802, 604, 406, 213], "900 K": [848, 649, 451, 254]}, "b": {"300 K": [685, 487, 292, 141], "600 K": [841, 642, 446, 263], "900 K": [null, null, null, null]}, "c": {"300 K": [727, 528, 333, 156], "600 K": [820, 622, 424, 230], "900 K": [866, 668, 470, 273]}}, "conductivity_over_relaxation_time_1e18_per_ohm_m_s": {"300 K": [0.0054, 0.054, 0.53, 4.6], "600 K": [0.0033, 0.033, 0.32, 2.9], "900 K": [0.0022, 0.022, 0.22, 2.1]}, "conductivity_over_relaxation_time_by_axis_1e18_per_ohm_m_s": {"a": {"300 K": [0.011, 0.11, 1.0, 8.8], "600 K": [0.0061, 0.061, 0.6, 5.4], "900 K": [0.004, 0.04, 0.4, 3.7]}, "b": {"300 K": [0.00061, 0.006, 0.058, 0.39], "600 K": [0.00037, 0.0037, 0.036, 0.34], "900 K": [null, null, null, null]}, "c": {"300 K": [0.0051, 0.051, 0.5, 4.5], "600 K": [0.0033, 0.033, 0.33, 3.0], "900 K": [0.0024, 0.024, 0.24, 2.3]}}, "fermi_level_below_the_valence_band_top_eV": {"300 K": [-0.15, -0.09, -0.03, 0.04], "600 K": [-0.38, -0.26, -0.14, -0.01], "900 K": [-0.63, -0.45, -0.27, -0.08]}, "conductivity_mass_in_electron_masses": {"300 K": [5.2, 5.2, 5.3, 6.2], "600 K": [8.7, 8.7, 8.7, 9.6], "900 K": [13, 13, 13, 13]}, "seebeck_mass_in_electron_masses": {"300 K": [5.6, 5.6, 5.7, 5.8], "600 K": [5.8, 5.8, 5.8, 5.7], "900 K": [5.5, 5.5, 5.5, 5.5]}, "highest_power_factor_over_relaxation_time_1e10_W_per_m_K2_s": {"300 K": 9.6, "600 K": 14, "900 K": 15}, "doping_at_that_power_factor_per_cm3": {"300 K": 8e+20, "600 K": 1e+21, "900 K": 1e+21}, "seebeck_coefficient_at_that_power_factor_microvolt_per_K": {"300 K": 163, "600 K": 221, "900 K": 264}, "gap_of_these_bands_eV": 3.22}, "ground_state": {"method": "r²SCAN", "program": "dft", "energy_above_hull_meV_per_atom": 0, "magnetic_order": "none"}, "notes_on_the_results": {"notes": ["The holes are so heavy that they may hop rather than move in bands, which the calculation assumes.", "The bands have a gap of 3.22 eV, against a gap of 3.22 eV without spin–orbit coupling.", "The sums count the calculated bands' states within 1.2 eV of the band edges, with BoltzTraP2's limit on the Fermi function's argument (fd._FD_XMAX) set to 60. For the second set, our script finds the mean squared velocity at each energy in bins of 0.005 meV, on up to eight randomly shifted k-meshes.", "BoltzTraP2 interpolated the bands from 450 k-points that symmetry leaves distinct, and misses further points near the edges by about 1 meV. The crystal's lattice planes lie up to 12.7 Å apart, so each k-point near a band edge was put on a line of 16 across the zone, at right angles to those planes. As a check, the sums were repeated with lines of half as many, and with a Fourier series that is smoother from one line to the next, each time with other random shifts. That changes the given tables of Seebeck coefficients and conductivities by 5% or less, with a coefficient's size taken as at least 86 μV/K and at most 500. Any that it changes by over 5%, or doesn't give, is null, as is an axis's coefficient wherever its conductivity is. So is any mass or power factor that rests on one, or itself changes by over 10%, or whose best doping isn't settled.", "The values without an axis are for grains of all orientations side by side. It can conduct under 5% as well along b as it does at best, so the coefficient there is of little use.", "The highest power factor is sought among the dopings of 10¹⁷ to 10²¹ per cm³ that give the coefficient the carriers' own sign, and leave the Fermi level within 0.5 eV of the gap. At 600 and 900 K it is still rising at one of those limits.", "The remaining notes are on the crystal's structure and ground state.", "Learned potentials relaxed some other structures of this formula and put them higher, and DFT didn't calculate them, so one may still be lower."]}, "run_times": {"this_property": ["r²SCAN+SOC single point with band energies, 2 runs (24 atoms, 32 k-points): 78 s (bands at 33 k-points) and 2.1 min (bands at 25 k-points) on 4 vCPUs.", "r²SCAN+SOC single point with band energies (24 atoms, 32 k-points, bands at 57 k-points): 4 s on one H100 GPU.", "r²SCAN+SOC single point with band energies, 2 runs (24 atoms, 32 k-points): 1.7 min (bands at 182 k-points) and 2.0 min (bands at 183 k-points) on 16 vCPUs (Intel Xeon).", "BoltzTraP2, band interpolation and Boltzmann transport, 3 runs (24 atoms, 18 bands): from 25 s (244 irreducible k-points) to 35 s (450 irreducible k-points) on 4 vCPUs (AMD EPYC), summing to 93 s.", "Together these used 79 vCPU-minutes and 4 s of an H100."]}}